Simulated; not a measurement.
{"material": "amorphous Hf₆₇Sr₃₃ oxide", "nominal_atomic_percent": {"Hf": 25.09, "O": 62.55, "Sr": 12.36}, "how_its_cells_were_made": "The learned potential PET-MAD-S 1.6 cooled 6 melts of about 100 atoms (starting temperature 4400 to 4500 K) at 96 to 99 K/ps, with its pressure corrected to DFT's, to 45% of their starting temperature, and then to 300 K in a few ps. VASP, in r²SCAN+rVV10 without spin, then relaxed each glass's atoms and volume at 0 K. Springs kept the hot anions from pairing. So fast a quench leaves more disorder than a real glass has, and the composition may really crystallise or unmix.", "cell": "Number 4 of 6. One cell's values scatter about the glass's.", "atoms_in_the_cell": {"Hf": 25, "O": 62, "Sr": 12}, "structure": {"method": "A learned potential's quench, last relaxed in r²SCAN+rVV10 by our DFT code.", "cubic_cell_side_angstrom": 11.141, "positions_angstrom": {"Hf": [[10.04, 10.31, 5.66], [6.42, 6.0, 10.85], [1.7, 1.23, 3.32], [5.44, 6.94, 2.93], [3.63, 8.79, 9.26], [0.37, 2.16, 6.06], [5.69, 3.42, 3.07], [5.16, 3.04, 6.92], [4.24, 5.55, 8.56], [3.16, 11.01, 7.06], [8.35, 4.47, 1.69], [7.25, 9.26, 4.06], [10.82, 5.23, 6.41], [10.14, 5.24, 9.69], [10.3, 7.17, 3.84], [1.26, 7.82, 7.43], [3.39, 4.5, 0.84], [0.38, 4.27, 2.67], [10.16, 10.09, 2.26], [5.81, 2.54, 10.38], [11.0, 2.14, 0.29], [8.39, 0.53, 10.52], [4.74, 0.78, 4.39], [8.88, 2.63, 7.8], [9.06, 7.51, 0.92]], "O": [[3.42, 4.05, 7.34], [3.75, 7.37, 3.82], [0.95, 10.82, 2.27], [6.51, 3.6, 1.08], [8.87, 10.65, 3.76], [3.78, 3.68, 2.6], [3.78, 9.08, 0.05], [7.73, 7.5, 10.43], [5.6, 10.17, 4.88], [10.85, 6.49, 8.11], [9.9, 1.71, 9.65], [6.33, 1.51, 3.39], [2.91, 5.16, 10.08], [8.46, 4.92, 10.79], [1.73, 5.33, 1.7], [6.62, 7.48, 4.66], [0.47, 3.64, 7.48], [3.93, 2.72, 0.01], [0.17, 3.96, 10.57], [9.89, 3.18, 1.96], [1.57, 8.44, 9.32], [4.9, 9.62, 7.89], [9.91, 5.8, 2.19], [3.28, 7.17, 7.88], [9.81, 0.97, 6.83], [1.4, 6.29, 6.18], [4.86, 2.11, 8.69], [7.69, 3.98, 3.48], [9.74, 0.66, 1.0], [8.82, 9.51, 0.77], [11.02, 8.99, 4.4], [4.75, 0.97, 6.48], [7.54, 2.04, 9.26], [2.47, 9.22, 6.4], [9.47, 6.64, 5.61], [9.83, 3.42, 5.72], [1.27, 3.04, 4.39], [5.18, 7.15, 9.67], [9.08, 4.61, 8.01], [5.5, 5.23, 3.95], [11.11, 0.73, 4.58], [1.26, 2.56, 1.81], [7.23, 2.6, 6.66], [10.86, 9.24, 7.17], [5.74, 4.51, 9.72], [1.26, 1.15, 10.61], [8.22, 9.58, 6.05], [8.36, 10.29, 9.19], [0.21, 5.42, 4.27], [1.54, 1.1, 7.34], [7.33, 6.33, 1.62], [3.57, 0.65, 2.72], [5.62, 5.19, 7.04], [11.0, 8.24, 1.88], [8.75, 8.14, 3.04], [10.42, 6.93, 10.69], [6.11, 8.83, 2.43], [6.43, 0.66, 11.11], [2.69, 0.39, 5.0], [4.78, 6.0, 1.1], [2.87, 10.7, 9.03], [4.72, 2.87, 4.92]], "Sr": [[6.73, 11.11, 7.44], [8.83, 8.11, 8.12], [4.76, 7.98, 6.1], [0.32, 10.83, 9.0], [2.27, 9.24, 3.88], [2.21, 2.88, 9.07], [3.09, 4.92, 4.82], [3.26, 0.32, 0.35], [8.69, 1.92, 4.08], [7.45, 5.24, 5.54], [1.55, 7.38, 0.35], [6.25, 9.34, 0.14]]}}, "density": {"method": "The volume that VASP's r²SCAN+rVV10 gave after the learned potential's quench.", "known_error": "It was 4% from the measured density (root mean square) in 45 oxide glasses and dense films.", "g_per_cm3": 7.81}, "thermal_conductivity": {"method": "Calculated by the harmonic theory of Allen and Feldman, in r²SCAN+rVV10 without spin, by our plane-wave PAW DFT code. That relaxed the cell's atoms again at its volume, to 0.003 eV/Å, and found its force constants by perturbation theory, at 500 eV and Γ. They were interpolated to 4×4×4 wavevectors, with the long-ranged forces of the Born charges. A mode's diffusivity sums its couplings to the others by the heat flux, and we gave that sum's delta function a Gaussian's standard deviation of 1 meV, which is four spacings of the lower half of the modes. The modes have Bose–Einstein statistics, and the structure is frozen at every temperature. Anharmonicity, the long free paths of sound waves, any electrons' heat and a film's interfaces are left out.", "known_error": "It usually reads low, and it failed its check on films. For about 55 bulk oxide glasses at room temperature, it gave a median 0.8 of the measured value, and 0.65 to 1.1 for eight in ten. About a quarter of those were measured as diffusivities, which we multiplied by our own heat capacities. For 19 oxide and nitride films the median was 0.8 too, but that range was 0.5 to 1.6, and it predicted the changes between one laboratory's films no better than assuming none. In–Zn and In–Ga–Zn oxides read 0.45 to 0.75, and no oxide of Hf or Zr could be checked. Other temperatures are nearly unchecked, and the cold values can be much lower still, as Si₃N₄'s was at 100 K.", "at_300_k_w_per_m_k": 0.722, "along_x_y_and_z_at_300_k_w_per_m_k": [0.721, 0.744, 0.701], "by_temperature_w_per_m_k": {"100 K": 0.393, "150 K": 0.518, "200 K": 0.61, "250 K": 0.676, "300 K": 0.722, "400 K": 0.779, "500 K": 0.81, "600 K": 0.829}}, "dielectric_response": {"method": "Perturbation theory in r²SCAN+rVV10 by our DFT code, on a shifted 2×2×2 mesh, with the ions' part from the harmonic modes at Γ. One soft mode can dominate that part in a cell.", "known_error": "These weren't themselves checked against measurements. In 356 oxide cells both constants were a median 2% above those of a method in VASP, whose static constant erred by about 25% against measured oxides. That one was 1.6 to 1.8 times too high for five of nine films with much La or Zr, and only 0.4 to 0.6 of the four highest measured constants, those of Nb₂O₅, SrTa₂O₆, LaLuO₃ and a bismuth borate.", "electronic_dielectric_constant": 3.89, "static_dielectric_constant": 16.5, "mean_born_charges_e": {"Hf": 4.66, "O": -2.38, "Sr": 2.59}}, "run_times": ["r²SCAN+rVV10 relaxation, perturbation theory with a field and Allen–Feldman sums in our DFT code (99 atoms): 879 s on 16 vCPUs (AMD EPYC)."]}